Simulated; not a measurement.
{"formula": "Ca3Pd2As3", "space_group": "Cmcm", "property": "orbital make-up of the electronic states", "method": {"name": "r²SCAN, with Löwdin's projections of the states", "program": "our DFT code", "known_error": "In our tests on 61 crystals, our DFT code and VASP agreed within 0.05 eV on a centre and 1 point on a share nine times in ten, but another choice of orbitals often changes a share by 10 to 60% of itself, and typically moves a centre by 0.1 eV, or by 0.3 for an early metal's d and 0.7 for a metal's p."}, "notes": ["Our DFT code projects the states on free atoms' orbitals, made orthogonal by Löwdin's method, and our own script averages over energy, so counts and shares are approximate.", "A shell's centre is the mean energy of the middle 80% of its filled states, over all its element's atoms, and its marks are the means around their 10% and 90% points. Its count includes its share of the bonds, so a formally empty shell has one too.", "Energies are from the Fermi level, and states are counted down to −12 eV, or −17 for As 4s and As 4p. A shell may have gaps between its marks, so its centre is a mean and needn't be a level. Weight in a distant band can pull a mark far out, and the centre too.", "Densities of states are of both spins, and are converged to about 5%, except beside narrow peaks and in dips. Those at the Fermi level are averaged over about 0.1 eV, so beside a steep edge they take in its tail.", "The rest of the states lies in shells that aren't named, such as most elements' outer s, or in no orbital, as between the atoms. Most metals' empty p shells aren't projected on, so their neighbours' counts and shares take in part of that weight.", "The empty d shell of Ca is projected on for the shares, and not for the counts.", "The d shell of Ca is wide enough to take in part of the neighbours' states, so its weight at the Fermi level can be too high."], "caution": "The crystal's structure or ground state is in some doubt; see the notes after the results.", "structure": {"cell": {"a": 4.28, "b": 10.789, "c": 15.104}, "sites": [["Ca", "4c", 0, 0.0894, 0.25], ["Ca", "8f", 0, 0.3696, 0.0981], ["Pd", "8f", 0, 0.3435, 0.6176], ["As", "4c", 0, 0.8021, 0.25], ["As", "8f", 0, 0.0912, 0.0491]], "relaxed_in": "r²SCAN", "starting_structure": "a calculated one from the Alexandria database"}, "values": {"filled_shells": {"Pd 4d": {"electrons_per_atom": 9.4, "centre_eV": -3.04, "lower_mark_eV": -4.4, "upper_mark_eV": -1.5}, "As 4s": {"electrons_per_atom": 1.7, "centre_eV": -10.98, "lower_mark_eV": -12.6, "upper_mark_eV": -6.7}, "As 4p": {"electrons_per_atom": 4.2, "centre_eV": -2.86, "lower_mark_eV": -5.1, "upper_mark_eV": -0.6}}, "states_at_the_fermi_level_per_eV_per_atom": 0.29, "mean_states_per_eV_per_atom_in_ranges_from_the_fermi_level": {"−1.5 to 0 eV": 0.57, "−0.3 to 0 eV": 0.43, "0 to 0.3 eV": 0.19, "0 to 1.5 eV": 0.19}, "shares_at_the_fermi_level_percent": {"As 4p": 52, "Pd 4d": 22, "Ca 3d": 20, "As 4s": 1, "the rest": 5}, "states_at_the_fermi_level_per_eV_per_atom_of_its_element": {"Ca 3d": 0.15, "Pd 4d": 0.26, "As 4s": 0.006, "As 4p": 0.4}}, "ground_state": {"method": "r²SCAN", "program": "our DFT code", "energy_above_hull_meV_per_atom": 15, "magnetic_order": "none"}, "notes_on_the_results": {"notes": ["Within 1.5 eV of the Fermi level the density of states, per eV and atom and averaged over about 0.1 eV, is highest (0.86) at the lower end of that range. Within 1.5 eV of the Fermi level it is lowest (0.049) at +0.95 eV.", "The remaining notes are on the crystal's structure and ground state.", "The crystal's relaxation moved far from the starting structure."]}, "run_times": {"this_property": ["Our DFT code, r²SCAN single point with density of states, 2 runs (16 atoms, 243 k-points, 1,445-point k-mesh for the density of states): 75 to 77 s each on 16 vCPUs (AMD EPYC).", "Of these, the runs added for the analysis of the shells (methods run: r²SCAN) used 20 vCPU-minutes.", "Of these, the runs added for the analysis of the Fermi level (methods run: r²SCAN) used 21 vCPU-minutes.", "A calculation may also rest on runs that weren't added for it."]}}